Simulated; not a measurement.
{"formula": "Sc5Mg2RhPt2", "space_group": "P4/mbm", "property": "Bader charges", "method": {"name": "r²SCAN, with Bader's analysis of the density", "program": "our DFT code", "known_error": "In our tests on over 100 crystals, our DFT code's and VASP's mean charges of an element differed by 0.01 e in the median, and by about 0.3 e at most, in perchlorates, where our DFT code's match a calculation with all the electrons."}, "notes": ["Sites are numbered by element in the order of the structure's list, and are given only where an element's atoms differ by 0.05 e or more.", "A Bader charge is not an oxidation state: in a salt it's usually smaller, and in an alloy it also counts how the atoms share the space.", "Our own script averages the atoms' charges, and gives any maximum of the density on a bond between two like atoms of a non-metal or metalloid to those atoms.", "Electrons between the atoms, as in an electride, count as an atom's unless the density has a maximum there.", "The values leave out spin–orbit coupling."], "structure": {"cell": {"a": 11.14, "c": 3.332}, "sites": [["Sc", "2c", 0, 0.5, 0.5], ["Sc", "8j", 0.0648, 0.1912, 0.5], ["Mg", "4g", 0.1763, 0.6763, 0], ["Rh", "2a", 0, 0, 0], ["Pt", "4g", 0.3652, 0.8652, 0]], "relaxed_in": "r²SCAN", "starting_structure": "a calculated one from the Alexandria database"}, "values": {"mean_charges_e": {"Sc": 1.4, "Mg": 0.7, "Rh": -2.57, "Pt": -2.91}, "charges_of_unlike_sites_e": {"Sc1": 1.48, "Sc2": 1.38}, "mean_basin_volumes_Å3": {"Sc": 13.2, "Mg": 15.8, "Rh": 33.9, "Pt": 37.5}}, "ground_state": {"method": "r²SCAN", "program": "our DFT code", "energy_above_hull_meV_per_atom": 62, "magnetic_order": "none"}, "run_times": {"this_property": ["Our DFT code, r²SCAN single point with Bader charges (20 atoms, 256 k-points): 18 s on 16 vCPUs (Intel Xeon)."]}}